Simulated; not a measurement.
{"formula": "LaOS", "space_group": "I4/mmm", "property": "Bader charges", "method": {"name": "r²SCAN, with Bader's analysis of the density", "program": "our DFT code", "known_error": "In our tests on over 100 crystals, our DFT code's and VASP's mean charges of an element differed by 0.01 e in the median, and by about 0.3 e at most, in perchlorates, where our DFT code's match a calculation with all the electrons."}, "notes": ["A Bader charge is not an oxidation state: in a salt it's usually smaller, and in an alloy it also counts how the atoms share the space.", "Our own script averages the atoms' charges, and gives any maximum of the density on a bond between two like atoms of a non-metal or metalloid to those atoms.", "The remaining notes are on the crystal's structure and ground state.", "The gap in r²SCAN is typically 20 to 30% too narrow, by our tests."], "caution": "The crystal's structure or ground state is in some doubt; see the notes after the results.", "values": {"mean_charges_e": {"La": 2.07, "O": -1.34, "S": -0.74}, "mean_basin_volumes_Å3": {"La": 20.1, "O": 13.0, "S": 28.7}}, "structure": {"cell": {"a": 4.055, "c": 15.046}, "sites": [["La", "4e", 0, 0, 0.1666], ["O", "4d", 0, 0.5, 0.25], ["S", "4e", 0, 0, 0.4302]], "relaxed_in": "r²SCAN", "starting_structure": "a calculated one from the Alexandria database"}, "ground_state": {"method": "r²SCAN", "program": "our DFT code", "energy_above_hull_meV_per_atom": 38, "magnetic_order": "none"}, "notes_on_the_results": {"notes": ["The remaining notes are on the crystal's structure and ground state.", "The crystal lies 38 meV per atom above another structure of this formula, one from the Materials Project in space group Cmce."]}, "run_times": {"this_property": ["Our DFT code, r²SCAN single point with Bader charges (6 atoms, 400 k-points): 7 s on 4 vCPUs (AMD EPYC)."]}}